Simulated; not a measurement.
{"formula": "Rh2Pd", "space_group": "P-3m1", "property": "band gap", "method": {"name": "HSE06, without phonons or spin–orbit coupling", "program": "dft", "known_error": "In our tests HSE06 closed several narrow gaps, of up to 0.3 eV, and an optical one of 0.75 eV. A zero can also be false where the real crystal has a lower symmetry."}, "structure": {"cell": {"a": 2.712, "c": 6.644}, "sites": [["Rh", "2d", "1/3", "2/3", 0.3396], ["Pd", "1a", 0, 0, 0]], "relaxed_in": "r²SCAN", "starting_structure": "a calculated one from the Alexandria database"}, "values": {"band_gap_eV": 0.0}, "ground_state": {"method": "r²SCAN", "program": "dft", "energy_above_hull_meV_per_atom": 61, "band_gap_eV": 0.0, "magnetic_order": "none"}, "run_times": {"this_property": ["HSE06 single point with band energies (3 atoms, 400 k-points, bands at 6 k-points): 10 s on 16 vCPUs (AMD EPYC)."]}}